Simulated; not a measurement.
{"title": "A matched pair for the selective deposition of Si: SiHCl₃, with no inhibitor, on H-terminated SiGe and on SiO₂", "precursor": "SiHCl₃ [trichlorosilane]", "series": ["Selective deposition: SiHCl₃ [trichlorosilane], with no inhibitor, on two surfaces. The first is each member in turn, and the second is amorphous SiO₂ with 4.1 OH per nm²", "Selective deposition: each precursor, with no inhibitor, on two surfaces. The first is Si₀.₅Ge₀.₅(100)-(2×1), with one H on each dimer atom, and the second is amorphous SiO₂ with 4.1 OH per nm²"], "method": "Plane-wave PAW DFT, on periodic slabs. Learned potentials quenched any glass and proposed the poses and paths, and r²SCAN+rVV10 refined the lowest, so it gives the structures, bond lengths and charges. The other functionals' energies are single points on those structures, with hybrids only where the slab has a gap. A lower pose or path may exist, and only a few sorts of first reaction were searched.", "known_errors": "Such calculations failed our test of whether they predict a measured selectivity. A kinetic rule, which we fixed beforehand, turned their energies into a call of growth on one surface, on the other, or with no selectivity. It was right for 22 of 50 published cases (44%), where always saying “no selectivity” is right for 25. Of the 25 selective cases it got 6 and had 3 backwards, and it called 9 of the other 25 selective. Where all the functionals agreed it was right for 19 of 38. On 24 further cases it got 11, as does that same guess. This tests the slabs, the energies and that rule together, and says nothing of any one energy's accuracy. The simpler comparisons of rates that are given here weren't tested themselves, and neither they nor the methods' agreement should be read as a forecast of whether or where a film grows. Each surface is one small, ideal patch, which is taken to stay as it is. A rate is that of the most reactive site that was found, however scarce, so a face with few such sites can seem as reactive as one with many. Steps, grain boundaries, dirt, later reactions, the precursor's decomposition in the gas and the growth of nuclei are left out, so a ratio of first steps' rates isn't a film's selectivity. This method's transition states missed our check against measurements: r²SCAN+rVV10 put 18 of 19, mostly of small molecules on silicon and metals, lower against the gas than experiments do, and was off by 0.38 eV on average (76% of their mean size, or 3.7 decades in a rate at 250 °C), and rev-vdW-DF2 by 0.30 eV (59%). A second check judged r²SCAN+rVV10's mean errors by pass marks that we fixed beforehand. Its measurements are mostly of small molecules, and its desorptions mostly of weakly bound ones, near 200 K. The 55 free-energy barriers to desorption from metals were 22% off, mostly too high, which passes, but is no better than guessing one value for all (rev-vdW-DF2 was 30% off, mostly too low, and misses). Without Au and Ag r²SCAN+rVV10's error is 32%, which would miss. The 31 on bare oxides and graphite were 18% off, which passes (rev-vdW-DF2 was 29% off, and misses). The 20 prefactors of desorption were 1.5 decades off, mostly too high, which only just passes, but is no better than guessing one value for all. The 16 free-energy barriers to a first reaction on metals were 26% off, mostly too low, which misses (rev-vdW-DF2 was 26% off, mostly too low, and misses). The 14 free-energy barriers to a layer's decomposition on metals were 51% off, mostly too high, which misses, and is no better than guessing one value for all (rev-vdW-DF2 was 50% off, and misses). The worst was four times too high, in a perfect layer that left its fragments no free site, and 3 more layers gave no value. The 10 chances that a precursor reacts at a collision were 4.2 decades off, too high in 8, which misses, and is no better than guessing one value for all (rev-vdW-DF2 was 4.0 decades off, too high in 8, and misses). About half of those references are our estimates from the dose that saturates a face, whereas the calculation is for its best site. The 12 chances that H₂ or CH₄ reacts at a collision with a metal were 1.6 decades off, too high in 12, which passes (rev-vdW-DF2 was 1.0 decades off, too high in 10, and passes). The 43 full layers' densities were 27% off, which misses. On metals the outcome was right for 42 of 43 molecules that react on heating, and 18 of 27 that leave whole, which misses. Another 5 of its slowest cases hadn't ended. No rate was checked for a precursor of Mo, Ru or Hf, on a native oxide, or for any precursor on a layer. Our H-terminated SiGe(100) is taken to keep all its H, but a dimer's loss of H₂ costs only 1.7 eV on average in r²SCAN+rVV10. So a hot face has some bare dimers, whose reactions are left out, and can outweigh those that are given. The SiO₂ slab isn't in its lowest form. The values here count from the slab as it was prepared, unless they say otherwise.", "definitions": "Energies are electronic ones, in eV, with no zero-point term. A binding energy, a top and a reaction energy count from the surface and the molecule apart, and are negative where they lie lower. A reaction's top is its highest saddle, or what stands in for one, and its products may lie higher still. Its barrier is that top above the whole molecule's bound state, as it's given. No barrier was searched between that state and the gas or a path's start, so the desorption barrier is taken as the binding's size. A reaction's values are those of the site where its path was followed, and its product may lie lower at another. A table of the fastest reaction's rates takes each method's own fastest at each temperature. A star marks what is bound to the surface, and ·H a molecule or ligand that has taken up a hydrogen.", "rates": {"about": "Rates are by transition-state theory, from each named method's energies on r²SCAN+rVV10's structures, with a value for each temperature. The spread is the range of the methods' logarithms. rev-vdW-DF2 and optB88-vdW are close kin, so their agreement shows little. Gases are ideal, with their translation, rigid rotation, symmetry number and spin. Calculated vibrations are r²SCAN+rVV10's harmonic ones, of the whole molecule and of the surface's light atoms that it engages. A small imaginary one counts as real, and any under 50 cm⁻¹ is raised to that. Estimated vibrations come from a rule of ours, which turns a gas's rigid motions into soft vibrations and is fitted to calculated ones, so their prefactors are only typical ones. On 919 calculated states, most of them outside that fit, it misses the free energy's thermal part by 12% on average (about 13-fold in a rate at 280 °C), and by far more with bulky ligands, so it's shifted to match a like calculated state where there is one. Every site is taken to cover 0.2 nm², to match the calculated one, to ignore its neighbours and to trap each molecule that strikes it while it's empty. Desorption follows from that by detailed balance. “At once” marks a constant over kT/h, about 10¹³ s⁻¹, where this theory fails and no spread is given. A reaction's rate is how fast an unreacted site is converted for good, if that were its only reaction. A product can fall back until its by-product leaves, or until a further step uses it up, which is assumed to take a second. Only the time that a site spends unreacted is counted, so a rate can exceed that step's. The rate includes the wait for a molecule, so it can't exceed the collisions, and methods that all reach that limit may still differ on the barrier. Tunnelling, other conformers and a weakly bound molecule's free gliding are left out, so the spread isn't the whole error. These are single steps on an ideal face, and not rates of growth.", "celsius": [400, 500, 600], "pressures_Pa": {"precursor": 10}}, "surfaces": {"H-terminated SiGe": {"is": "Si₀.₅Ge₀.₅(100)-(2×1), with one H on each dimer atom", "note": "The alloy is one random arrangement, with each layer half Ge and every dimer Si–Ge, whereas Ge gathers at a real face.", "slab's_band_edges_from_the_vacuum_eV": {"r²SCAN+rVV10": {"highest_filled": -5.06, "lowest_empty": -3.38}, "HSE06-D3(BJ)": {"highest_filled": -5.27, "lowest_empty": -3.2}}}, "SiO₂": {"is": "amorphous SiO₂ with 4.1 OH per nm²", "note": "This is one patch of 1.5 nm² of one glass, whose sites differ from each other and from other patches'. It has strained small rings, and hollows about 5 Å deep.", "slab's_band_edges_from_the_vacuum_eV": {"r²SCAN+rVV10": {"highest_filled": -8.15, "lowest_empty": -1.93}, "HSE06-D3(BJ)": {"highest_filled": -9.09, "lowest_empty": -1.75}}}}, "precursor_on_the_clean_surfaces": {"H-terminated SiGe": {"cell": "1.22 nm², 80 atoms before the gas, 2×2 k-points and 510 eV", "whole_molecule": {"held_by": "no bond or hydrogen bond, going by distances", "shortest_distances_Å": {"its Si to the face's H": 2.97}, "binding_energy_eV": {"r²SCAN+rVV10": -0.31, "rev-vdW-DF2": -0.31, "optB88-vdW": -0.42, "HSE06-D3(BJ)": -0.48, "ωB97M-V": -0.4, "spread": "0.17 eV (55%)"}, "vibrations": "calculated", "desorption": {"log10_rate_constant_per_second": {"r²SCAN+rVV10": ["at once", "at once", "at once"], "rev-vdW-DF2": ["at once", "at once", "at once"], "optB88-vdW": ["at once", "at once", "at once"], "HSE06-D3(BJ)": [13.0, "at once", "at once"], "ωB97M-V": ["at once", "at once", "at once"]}}}, "fastest_reaction_by_r²SCAN+rVV10_at_500_C": {"equation": "Ge–H* + SiHCl₃ → Ge–Cl* + SiH₂Cl₂", "sort": "a swap of its Cl for the hydrogen of the face's Ge–H", "lengths_at_its_top_Å": {"Ge–H, parting": 1.9, "Ge–Cl, forming": 2.69, "Si–H, forming": 1.53}, "barrier_eV": {"r²SCAN+rVV10": 1.42, "rev-vdW-DF2": 1.23, "optB88-vdW": 1.21, "HSE06-D3(BJ)": 1.4, "ωB97M-V": 1.57, "spread": "0.36 eV (25%)"}, "top_eV": {"r²SCAN+rVV10": 1.1, "rev-vdW-DF2": 0.92, "optB88-vdW": 0.78, "HSE06-D3(BJ)": 0.92, "ωB97M-V": 1.17, "spread": "0.39 eV (35%)"}, "reaction_energy_with_the_by_product_in_the_gas_eV": {"r²SCAN+rVV10": 0.18, "rev-vdW-DF2": 0.09, "optB88-vdW": 0.04, "HSE06-D3(BJ)": 0.11, "ωB97M-V": 0.18, "spread": "0.14 eV (78%)"}, "desorption_barrier_of_the_by_product_eV": {"r²SCAN+rVV10": 0.24, "rev-vdW-DF2": 0.23, "optB88-vdW": 0.32, "HSE06-D3(BJ)": 0.35, "ωB97M-V": 0.29, "spread": "0.12 eV (50%)"}, "vibrations": "calculated", "log10_prefactor_per_second_at_500_C": 12.3}, "log10_rate_of_the_fastest_reaction_per_site_per_second": {"r²SCAN+rVV10": [-8.4, -7.2, -6.2], "rev-vdW-DF2": [-7.0, -6.0, -5.2], "optB88-vdW": [-6.0, -5.1, -4.4], "HSE06-D3(BJ)": [-6.9, -5.9, -5.2], "ωB97M-V": [-8.9, -7.6, -6.6], "spread": [2.9, 2.5, 2.2]}, "other_reactions": [{"equation": "Si–H* + SiHCl₃ → Si–Cl* + SiH₂Cl₂", "r²SCAN+rVV10": {"top_eV": 1.21, "reaction_energy_with_the_by_product_in_the_gas_eV": 0.01}}, {"equation": "Ge–H* + SiHCl₃ → Ge–SiHCl₂* + HCl", "doubts": ["Some of these results are doubtful; see the notes after them."], "r²SCAN+rVV10": {"top_eV": 1.44, "reaction_energy_with_the_by_product_in_the_gas_eV": 0.45}, "notes_on_the_results": {"doubts": ["Its path passes through a neutral SiH₂Cl₂ with no bond to the face, and then climbs 1.54 eV. That molecule may desorb first, so this rate is an upper limit."]}}]}, "SiO₂": {"cell": "1.45 nm², 101 atoms before the gas, 1×1 k-points and 540 eV", "whole_molecule": {"held_by": "1 hydrogen bond between its Cl and the face's H", "shortest_distances_Å": {"its Cl to the face's H": 2.56}, "bader_charge_of_the_bound_molecule_e": 0.02, "binding_energy_eV": {"r²SCAN+rVV10": -0.62, "rev-vdW-DF2": -0.58, "optB88-vdW": -0.82, "HSE06-D3(BJ)": -0.78, "ωB97M-V": -0.68, "spread": "0.24 eV (39%)"}, "vibrations": "calculated", "desorption": {"log10_prefactor_per_second_at_500_C": 15.6, "log10_rate_constant_per_second": {"r²SCAN+rVV10": [12.1, 12.6, 12.9], "rev-vdW-DF2": [12.5, 12.9, 13.2], "optB88-vdW": [10.7, 11.3, 11.8], "HSE06-D3(BJ)": [11.0, 11.6, 12.0], "ωB97M-V": [11.7, 12.2, 12.6], "spread": [1.8, 1.6, 1.4]}}}, "fastest_reaction_by_r²SCAN+rVV10_at_500_C": {"equation": "O–H* + SiHCl₃ → O–SiHCl₂* + HCl", "doubts": ["Some of these results are doubtful; see the notes after them."], "sort": "exchange of its Cl with the face's O–H", "lengths_at_its_top_Å": {"O–Si, forming": 1.9}, "barrier_eV": {"r²SCAN+rVV10": 0.83, "rev-vdW-DF2": 0.89, "optB88-vdW": 0.99, "HSE06-D3(BJ)": 0.97, "ωB97M-V": 0.92, "spread": "0.16 eV (19%)"}, "top_eV": {"r²SCAN+rVV10": 0.21, "rev-vdW-DF2": 0.31, "optB88-vdW": 0.17, "HSE06-D3(BJ)": 0.19, "ωB97M-V": 0.24, "spread": "0.14 eV (67%)"}, "reaction_energy_with_the_by_product_in_the_gas_eV": {"r²SCAN+rVV10": -0.29, "rev-vdW-DF2": -0.24, "optB88-vdW": -0.37, "HSE06-D3(BJ)": -0.36, "ωB97M-V": -0.34, "spread": "0.13 eV (45%)"}, "desorption_barrier_of_the_by_product_eV": {"r²SCAN+rVV10": 0.44, "rev-vdW-DF2": 0.36, "optB88-vdW": 0.41, "HSE06-D3(BJ)": 0.39, "ωB97M-V": 0.37, "spread": "0.08 eV (18%)"}, "vibrations": "calculated", "log10_prefactor_per_second_at_500_C": 10.3, "notes_on_the_results": {"doubts": ["Its top is that of an earlier step, on the one way that DFT traced back from its path's start, and another way might be lower."]}}, "log10_rate_of_the_fastest_reaction_per_site_per_second": {"r²SCAN+rVV10": [-3.0, -2.7, -2.6], "rev-vdW-DF2": [-3.7, -3.4, -3.2], "optB88-vdW": [-2.7, -2.5, -2.4], "HSE06-D3(BJ)": [-2.8, -2.6, -2.5], "ωB97M-V": [-3.2, -2.9, -2.8], "spread": [1.0, 0.9, 0.8]}, "other_reactions": [{"equation": "O–H* + SiHCl₃ → O–SiCl₃* + H₂", "r²SCAN+rVV10": {"top_eV": 0.58, "reaction_energy_with_the_by_product_in_the_gas_eV": -1.16}}]}}, "comparison": {"about": "These are calculated steps on ideal slabs, and no forecast of whether or where a film grows, even where the methods agree. A rule that we built on such steps called 22 of 50 published cases of selective deposition rightly (44%), where always saying “no selectivity” gets 25. What follows comes from the same states as the rates above. The precursor's uptake is how often an empty site gains it for at least a second. Where the bound molecule stays that long, every collision is assumed to count, less any that a calculated saddle before that state turns back. Otherwise it's the collisions times the chance of its likeliest reaction that leaves its central atom there. It has a range where a product can fall back or carry that atom off, or where the whole molecule, if it ignored its neighbours, would fill most sites but leaves within a second, as the further step that uses that state up takes a second or no time. Where r²SCAN+rVV10 has a by-product leave within that second, its calculated exit is the further step, and gives no range.", "log10_of_the_precursor's_uptake_on_H-terminated SiGe_over_that_on_SiO₂": {"r²SCAN+rVV10": ["-7.5 to -5.4", "-6.3 to -4.4", "-5.3 to -3.7"], "rev-vdW-DF2": ["-5.7 to -3.3", "-4.7 to -2.6", "-3.9 to -2.0"], "optB88-vdW": ["-6.0 to -3.3", "-4.9 to -2.6", "-4.1 to -2.1"], "HSE06-D3(BJ)": ["-6.4 to -4.1", "-5.3 to -3.3", "-4.4 to -2.7"], "ωB97M-V": ["-8.2 to -5.7", "-6.8 to -4.7", "-5.8 to -3.9"], "spread": [2.5, 2.1, 1.9]}, "at_500_C": "By r²SCAN+rVV10, on H-terminated SiGe the precursor is taken up by reacting (Ge–H* + SiHCl₃ → Ge–SiHCl₂* + HCl), at about 10^-9 s⁻¹, or at about 10^-7 s⁻¹ if the product of another path (Ge–H* + SiHCl₃ → Ge–Cl* + SiH₂Cl₂), which can fall back or desorb, is used up at once. On H-terminated SiGe part of that reaction's way has no calculated top, so the rate may be too high. On H-terminated SiGe every H is taken to stay, but some may leave as H₂ at this temperature, and the uptake at the freed atoms, which is left out, could be far faster and so overturn any lead of the other face's. On SiO₂ the precursor is taken up by reacting (O–H* + SiHCl₃ → O–SiHCl₂* + HCl), at about 10^-3 s⁻¹. On SiO₂ that reaction may have an easier way than the one that is given, so the rate may be too low. Its calculated uptake is at least tenfold faster on SiO₂ by all 5 methods."}, "run_times": {"about": "Measured hours of all the calculations that this pair draws on, most of which other records share. A card is a GPU.", "programs": ["dft", "dft", "PET-MAD-S 1.6.0", "simple-dftd3 1.7"], "r²SCAN+rVV10": {"core_hours": 179.31}, "rev-vdW-DF2": {"core_hours": 8.61}, "optB88-vdW": {"core_hours": 8.56}, "HSE06-D3(BJ)": {"core_hours": 45.11}, "ωB97M-V": {"core_hours": 180.6, "card_hours": 0.01}, "searches, and other runs": {"core_hours": 152.25, "card_hours": 0.21}}}